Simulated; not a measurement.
{"formula": "TcH6F12", "space_group": "R-3", "property": "refractive index and optical absorption", "method": {"name": "r²SCAN+rVV10 by independent particles, moved to HSE06's gap, without excitons, local fields, phonons or spin–orbit coupling", "program": "dft", "known_error": "We have no test on magnets, and in our tests on 54 other crystals with direct gaps over 1.2 eV, it missed the refractive index measured below the gap by 3% on average."}, "notes": ["The onsets share the error of HSE06's gap. In our one test on a magnet of a 4d or 5d metal HSE06's gap was about 2 eV wider than the measured one, and in 44 magnetic insulators of 3d metals it missed by 0.7 eV on average.", "Coordinates of k are in the reciprocal axes of the conventional cell.", "The remaining notes are on the crystal's structure and ground state.", "Without a U, the gap in r²SCAN+rVV10 of a compound with moments on an open d shell can be several times too narrow.", "r²SCAN+rVV10 can choose the wrong magnetic order, or give one to a crystal that really has none."], "caution": "Some of these results are doubtful; see the notes after them.", "values": {"refractive_index_at_long_wavelengths": 1.56, "electronic_permittivity": 2.44, "refractive_index_at_589_nm": 1.55, "refractive_index_at_589_nm_by_polarisation": {"across c": 1.56, "along c": 1.53}, "birefringence_at_long_wavelengths": 0.038, "birefringence_at_589_nm": 0.03, "abbe_number": null, "onset_of_direct_absorption_at_1_per_μm_eV": 2.05, "onset_above_band_gap_eV": 0.02, "onset_of_direct_absorption_at_10_per_μm_eV": 4.81, "direct_absorption_at_589_nm_per_μm": 2.9, "efficiency_of_an_ideal_solar_cell_0.5_μm_thick_by_direct_absorption_percent": 2.6}, "structure": {"cell": {"a": 9.773, "c": 7.341}, "sites": [["Tc", "3a", 0, 0, 0], ["H", "18f", 0.0924, 0.2461, 0.4983], ["F", "18f", 0.0495, 0.1723, 0.8588], ["F", "18f", 0.0568, 0.5939, 0.1633]], "relaxed_in": "r²SCAN+rVV10", "starting_structure": "a calculated one from the Alexandria database"}, "ground_state": {"method": "r²SCAN+rVV10", "program": "dft", "energy_above_hull_meV_per_atom": 18, "magnetic_order": "ferromagnetic", "kind_of_order_is_decided_in_this_method": false}, "notes_on_the_results": {"notes": ["Every transition is moved up by 1.61 eV, which makes the least direct gap 2.05 eV, as in HSE06. The band gap in HSE06 is 2.03 eV, and without phonons nothing is absorbed between the two.", "The transition across r²SCAN+rVV10's least direct gap, at the zone-boundary point k = (0, 1, 0.5), is forbidden or nearly so: its Kane energy 2|p|²/m is under 0.01 eV. No transition at that point up to 3.0 eV higher has a mean Kane energy of 1 eV.", "The polarisations' onsets lie close together: their spread, from where one reaches 1 per μm to where all do, is 0.01 eV.", "Up to 9 eV, the mean ε₂, smoothed by 0.1 eV, has a peak of 3.6 at 5.8 eV.", "Light of 589 nm lies above the direct gap, so the index there is the real part of a complex one, which we haven't tested and which can change fast with the wavelength. The mean index doesn't rise from 656 nm to 486, where it is 1.60 and 1.60, so it has no Abbe number.", "Sunlight (AM1.5G) offers 13.9 mA/cm² above the band gap of 2.03 eV, of which a film 500 nm thick on a mirror, with no reflection at its front, absorbs 1.7. With only the radiative loss of a perfect absorber with that gap, a film's efficiency would be 2.6%. That is as uncertain as the absorption near the edge.", "The shift exceeds the gap that it corrects, so the strength of the absorption near the edge is uncertain. Where that absorption is strong, the index is uncertain too, even at long wavelengths. In a magnet one shift for all transitions is crude, and those within an ion's own shell, which colour many such crystals, are missing.", "The remaining notes are on the crystal's structure and ground state.", "The magnetic order is undecided, since the lowest states are too close to rank with confidence."]}, "run_times": {"this_property": ["HSE06 single point with band energies (19 atoms, 54 k-points, bands at 3 k-points, spin-polarised): 50 s on 16 vCPUs (Intel Xeon).", "r²SCAN+rVV10 single point with independent-particle optics (19 atoms, 256 k-points, 107 bands, k·p interpolation between the k-points, spin-polarised): 31 s on 16 vCPUs (Intel Xeon).", "r²SCAN+rVV10 single point with independent-particle optics (19 atoms, 256 k-points, 1 k-point for the optics, 27 empty bands, spin-polarised): 96 s on 16 vCPUs (Intel Xeon).", "Together these used 47 vCPU-minutes."]}}